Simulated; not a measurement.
{"formula": "Ca5Au2Sb", "space_group": "I4/mcm", "property": "plasma frequency and Fermi velocity", "method": {"name": "r²SCAN", "program": "The DFT code and BoltzTraP2 26.3.1", "known_error": "In our tests on 28 metals, its plasma frequencies missed the measured ones by 13% in the median and were mostly too high, most of all in the magnets Fe and FeSn, at 1.7 and 2.6 times the measured."}, "notes": ["BoltzTraP2 interpolated the bands from 851 irreducible k-points. The sums over the Fermi surface are at 300 K, without spin–orbit coupling. The plasma frequency is Drude's, unscreened. All electrons are taken to have one mean free path λ, which isn't calculated. Correlations that make electrons heavier are left out.", "These are the figures of the magnetic order that is given, and can change much with that order."], "caution": "The crystal's structure or ground state is in some doubt; see the notes after the results.", "values": {"plasma_frequency_eV": 2.1, "rms_fermi_velocity_1e5_m_per_s": 3.24, "resistivity_times_mean_free_path_1e-16_ohm_m2": 38.4, "lowest_plasma_frequency_eV": 2.09, "highest_plasma_frequency_eV": 2.11, "resistivity_times_mean_free_path_along_best_axis_1e-16_ohm_m2": 38.2, "resistivity_times_mean_free_path_along_worst_axis_1e-16_ohm_m2": 38.9, "spin_polarisation_of_current_percent": 18}, "structure": {"cell": {"a": 7.95, "c": 14.613}, "sites": [["Ca", "4c", 0, 0, 0], ["Ca", "16l", 0.1692, 0.6692, 0.1392], ["Au", "8h", 0.373, 0.873, 0], ["Sb", "4a", 0, 0, 0.25]], "relaxed_in": "r²SCAN", "starting_structure": "a calculated one, made by putting other elements into a structure from the Materials Project or the Crystallography Open Database and relaxing it with the learned potential PET-OMat"}, "ground_state": {"method": "r²SCAN", "program": "dft", "energy_above_hull_meV_per_atom": 27, "magnetic_order": "ferromagnetic"}, "notes_on_the_results": {"notes": ["The plasma frequency is 2.11 eV in the ab plane and 2.09 along c, with a root mean square of 2.10.", "The resistivity times λ is 38.2 × 10⁻¹⁶ Ω m² in the ab plane and 38.9 along c, with a harmonic mean of 38.4.", "The mean plasma frequency is 1.61 eV for the majority spin and 1.35 eV for the minority spin, which add in squares. In these sums the two spins have 0.28 and 0.18 states per eV and atom, with root-mean-square velocities of 3.19 and 3.32 × 10⁵ m/s. With one relaxation time, the current's spin polarisation is 18%, in favour of the majority spin.", "The remaining notes are on the crystal's structure and ground state.", "DFT often gives a metal weak moments that the real one lacks, so this one's may not be real."]}, "run_times": {"this_property": ["r²SCAN single point with band energies, 10 runs (16 atoms, 200 k-points, spin-polarised): from 31 s (bands at 27 k-points) to 2.0 min (bands at 320 k-points) on 16 vCPUs (AMD EPYC), summing to 14 min.", "BoltzTraP2, band interpolation and Boltzmann transport, 5 runs (16 atoms): from 3 s (16 bands, 27 irreducible k-points) to 12 s (17 bands, 851 irreducible k-points) on 4 vCPUs (AMD EPYC), summing to 26 s.", "Together these used 3.6 vCPU-hours."]}}